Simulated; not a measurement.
{"subject": "a clean grain boundary", "material": "MgO (rock salt)", "boundary": "Σ3 (112)[1-10] symmetric tilt boundary", "method": "Plane-wave PAW DFT in our DFT code, at 0 K, without vibrations or spin–orbit coupling. The cell is a periodic bicrystal of 70 atoms, with two equivalent boundaries about 16 Å apart. r²SCAN relaxed its atoms (to 0.01 eV/Å, from a shaken start in place of the program's test for saddles) and its third vector, with the other two held at r²SCAN's bulk lattice. The boundary's energy is the bicrystal's excess over the perfect crystal, on the same k-points in the plane. The work of separation is the energy to part one boundary into two faces in 2 times its repeat, so it has no plastic work and no larger reconstruction. The faces are as the cut leaves them, and may keep part of the boundary. They may also be rough, or rebuild within that repeat as they relax. r²SCAN relaxed the faces on a coarser mesh, and their energy is on one as fine as the bicrystal's. Wherever its k-points in the plane aren't the bicrystal's, the work counts from a further single point of the bicrystal on them. The values in HSE06 and PBEsol are single points on r²SCAN's structures, scaled evenly to each method's own bulk volume. The bicrystal's mesh has 20 k-points (12 in HSE06), a Gaussian smearing of 0.01 eV is extrapolated to none, and the smooth cutoff's middle is 540 eV in r²SCAN, 510 eV in HSE06 and 510 eV in PBEsol. The search for lower electronic states was on for these energies.", "search": "Potentials only proposed the structures. 457 trials, many with annealing, varied the grains' slide and the boundary's number of atoms, in repeats of up to 5 coincidence cells, at the crystal's own composition. Most ran on the learned potential NEP89, and the learned potential PET-MAD ranked the best. The first two searches, which were independent, ended on the same energy. r²SCAN relaxed 4 candidates, and this is the lowest that ended soundly, or the simplest within 0.003 J/m² plus 0.7% of it. The cut is the weakest that the potential found in 456 trials, in the boundary's own repeat and a larger one. It tried flat and wavy cuts, and others from annealing which side each atom goes to, on a fitted count of broken bonds.", "lab_check": "Too few measurements could be compared to pass or fail our energies of oxides' boundaries. The mean error of r²SCAN was 0.83 J/m² for 2 loosely measured polycrystals, MgO and Al₂O₃ (45% of their size). Two or three ordered boundaries stood for each.", "our_tests": "These are of samples from all our crystals. Of 62 boundaries searched again, about three times as long and from other seeds, 4 fell by 3 to 5% in energy and no other by over 1%. In 30, grains 1.7 times as thick changed the energy by 1.3% on average (at most 6.5%), and the excess volume by 0.03 Å (10% of its mean). Relaxing 13 again, with no symmetry and the program's own tolerances and test for saddles, left 12 within 0.5%, while one grain of the other transformed. On six, VASP's r²SCAN was within 3% of our DFT code's in the work of separation, and in the energy within 4%, or 0.003 J/m² for a twin of 0.02.", "doubts": ["Its work of separation is an upper bound, as a larger repeat or a further search may find a weaker cut.", "Some of these results are doubtful; see the notes after them."], "geometry": {"relation": "The upper grain is the lower one turned by 180° about the boundary's normal.", "disorientation_deg": 60, "lower_grain's_directions": {"x": "[1-10]", "y": "[11-1]"}, "r²SCAN_lattice_constants_A": [4.204, 4.204, 4.204], "in_series": ["symmetric tilt about [1-10], at 70.5° (the tilt angle, which is 0° on (001))", "symmetric tilt about [-111], at 60° (the tilt angle, which is 0° on (110))", "the misorientation of the (111) twin, on other planes through [1-10], at 90° (the plane's inclination to (111))"]}, "boundary_energy_J_m2": {"r²SCAN": 2.216, "HSE06": 2.153, "PBEsol": 2.084}, "work_of_separation_J_m2": {"r²SCAN": 2.17, "HSE06": 1.93, "PBEsol": 2.04}, "agreement": "The methods agree on the sign of the boundary's energy, and span 6% of r²SCAN's value. The methods agree on the sign of the work of separation, and span 11% of r²SCAN's value.", "in_the_RPA": {"method": "The RPA on r²SCAN's orbitals, structure and lattice, with a screening cutoff of 400 eV, beside r²SCAN on the same coarse mesh. Its convergence wasn't tested.", "mesh": [4, 2, 1], "boundary_energy_J_m2": {"RPA": 2.291, "r²SCAN": 2.219}}, "r²SCAN_plain_faces": {"about": "r²SCAN relaxed the perfect crystal's slab, 14 Å thick or more and in its smallest repeat, at the flat cut on this plane that the potential found weakest. Where the grains' planes differ, it's the mean of their two slabs. Those faces may be polar, and then lie far above the reconstructed ones that a real crystal would have. The work to those faces is the work of that cleaving less the boundary's energy.", "work_of_cleaving_the_perfect_crystal_J_m2": 6.97, "work_of_separation_to_those_faces_J_m2": 4.76}, "r²SCAN_form": {"about": "A bond joins unlike atoms within 2.63 Å, so any between like atoms go uncounted. An atom is disturbed if its nearest shells, of twelve or more atoms, lie, as a root mean square, over a tenth of the shortest bond from their places in either grain. A hole's radius is the distance from its middle to the nearest nucleus. Counts are for one boundary.", "excess_volume_A3_per_A2": 0.71, "repeat_in_coincidence_cells": 1, "repeat's_area_A2": 21.6, "the_boundary's_plane_is": "a glide plane", "disturbed_atoms_per_nm2": 55.4, "net_bonds_missing_per_nm2": 18.5, "bonds_cut_in_separation_per_nm2": 34.7, "shortest_distances_A": {"bicrystal": {"Mg–Mg": 2.7, "Mg–O": 1.99, "O–O": 2.7}, "bulk": {"Mg–Mg": 2.97, "Mg–O": 2.1, "O–O": 2.97}}, "roomiest_hole's_radius_A": {"bicrystal": 2.08, "bulk": 1.82}}, "r²SCAN_sites": {"about": "The 6 most disturbed of the boundary's unlike sites, and then the bulk's.", "columns": ["element", "height_over_the_boundary_A", "in_each_repeat", "bonds", "shortest_bond_A", "mean_bond_A", "voronoi_volume_A3", "bader_charge_e"], "rows": [["Mg", 0.77, 2, 5, 2.05, 2.09, 11.5, 1.74], ["O", 0.73, 2, 5, 2.07, 2.1, 11.7, -1.73], ["Mg", 1.75, 2, 5, 1.99, 2.05, 10.5, 1.73], ["O", 1.75, 2, 5, 1.99, 2.03, 10.3, -1.73], ["Mg", 2.4, 2, 6, 2.03, 2.12, 9.5, 1.74], ["O", 2.38, 2, 6, 2.06, 2.14, 9.8, -1.75], ["Mg", "bulk", null, 6, 2.1, 2.1, 9.3, 1.74], ["O", "bulk", null, 6, 2.1, 2.1, 9.3, -1.74]]}, "band_edges_eV": {"about": "The bicrystal's levels are of its sampled k-points alone, which can miss their extremes by tenths of an eV, and a level within about 0.05 eV of an edge can't be told from it. The grains' edges are the perfect crystal's, aligned by the potentials at the atoms in their middles, and where the grains differ, the edge nearer to midgap is taken, and their offset alone narrows the cell's gap. A level beyond its edge, or a gap wider than the crystal's, comes from that sampling or the thin grains, and means only that no level was found in the gap there.", "r²SCAN": {"gap": 4.15, "the_perfect_crystal's_gap": 5.69, "highest_filled_level_over_the_valence_edge": 0.25, "lowest_empty_level_over_the_conduction_edge": -1.28}, "HSE06": {"gap": 5.07, "the_perfect_crystal's_gap": 6.55, "highest_filled_level_over_the_valence_edge": 0.21, "lowest_empty_level_over_the_conduction_edge": -1.25}, "PBEsol": {"gap": 3.36, "the_perfect_crystal's_gap": 4.62, "highest_filled_level_over_the_valence_edge": 0.22, "lowest_empty_level_over_the_conduction_edge": -1.02}}, "r²SCAN_other_forms": [{"repeat_in_coincidence_cells": 1, "boundary_energy_J_m2": 2.22, "excess_volume_A3_per_A2": 0.82}, {"repeat_in_coincidence_cells": 2, "boundary_energy_J_m2": 2.683, "excess_volume_A3_per_A2": 0.63}], "r²SCAN_structure": {"about": "The relaxed bicrystal, in Cartesian Å. One boundary lies at z = 15.71, and the other at about 1.", "cell": [[2.973, 0.0, 0.0], [0.0, 7.281, 0.0], [-1.486, -0.002, 31.449]], "atoms": ["Mg 0.74 3.85 0.50", "O 0.74 0.15 0.54", "O 2.23 3.79 2.00", "Mg 2.23 0.21 2.04", "Mg 0.74 4.81 3.01", "O 0.74 1.22 3.02", "O 2.23 6.09 3.65", "Mg 2.23 2.44 3.66", "Mg 0.74 0.04 4.63", "O 0.74 3.66 4.64", "Mg 2.23 4.85 5.51", "O 2.23 1.21 5.52", "O 0.74 6.07 6.31", "Mg 0.74 2.42 6.33", "Mg 2.23 0.01 7.20", "O 2.23 3.64 7.20", "Mg 0.74 4.85 8.06", "O 0.74 1.21 8.07", "O 2.23 6.07 8.90", "Mg 2.23 2.43 8.91", "O 0.74 3.64 9.77", "Mg 0.74 7.27 9.77", "Mg 2.23 4.86 10.65", "O 2.23 1.21 10.66", "O 0.74 6.07 11.46", "Mg 0.74 2.43 11.46", "O 2.23 3.62 12.34", "Mg 2.23 7.24 12.35", "Mg 0.74 4.84 13.31", "O 0.74 1.19 13.32", "O 2.23 6.06 13.95", "Mg 2.23 2.47 13.96", "Mg 0.74 7.07 14.93", "O 0.74 3.49 14.97", "O -0.74 7.13 16.44", "Mg -0.74 3.43 16.48", "Mg 0.74 6.11 17.45", "O 0.74 2.42 17.46", "O -0.74 4.83 18.09", "Mg -0.74 1.20 18.10", "Mg 0.74 3.60 19.06", "O 0.74 7.26 19.07", "Mg -0.74 6.07 19.95", "O -0.74 2.43 19.95", "O 0.74 4.85 20.75", "Mg 0.74 1.22 20.76", "Mg -0.74 3.63 21.64", "O -0.74 7.28 21.64", "Mg 0.74 6.07 22.50", "O 0.74 2.43 22.51", "O -0.74 4.85 23.34", "Mg -0.74 1.21 23.35", "O 0.74 0.00 24.21", "Mg 0.74 3.64 24.21", "Mg -0.74 6.07 25.07", "O -0.74 2.43 25.08", "O 0.74 4.85 25.92", "Mg 0.74 1.21 25.92", "O -0.74 0.00 26.78", "Mg -0.74 3.65 26.79", "Mg 0.74 6.06 27.66", "O 0.74 2.42 27.67", "O -0.74 4.85 28.47", "Mg -0.74 1.21 28.48", "O 0.74 0.02 29.35", "Mg 0.74 3.68 29.36", "Mg -0.74 6.08 30.32", "O -0.74 2.44 30.33", "O 0.74 4.86 30.96", "Mg 0.74 1.16 30.97"]}, "notes_on_the_results": {"doubts": ["On average its cut runs about 2 Å to one side of the boundary's plane, so one face may keep most or all of the boundary."]}, "run_times": ["search for the boundary's low forms, on the learned potential NEP89 (in LAMMPS) and the learned potential PET-MAD, 2 runs: 538 to 727 s each on 16 vCPUs (AMD EPYC, Intel Xeon).", "r²SCAN relaxation of the bulk, in our DFT code (2 atoms): 5 s on 16 vCPUs (AMD EPYC).", "r²SCAN relaxation of one form of the boundary, with single points of it and of the perfect crystal, in our DFT code, 4 runs (70 to 144 atoms): 37 to 73 s each on 16 vCPUs (AMD EPYC).", "choice of the supercell (280 atoms): 1 s on 16 vCPUs (Intel Xeon).", "r²SCAN relaxation of the boundary's supercell, in our DFT code, 2 runs (280 atoms): 18 to 40 s each on 16 vCPUs (AMD EPYC).", "search for the weakest cut, on the learned potential PET-MAD, 3 runs (70 to 280 atoms): 58 to 257 s each on 16 vCPUs (AMD EPYC).", "r²SCAN relaxation and single point of the cleaved cell, in our DFT code (70 atoms): 94 s on 16 vCPUs (AMD EPYC).", "r²SCAN relaxation and single point of the cleaved cell, in our DFT code, 5 runs (140 to 280 atoms): 16 to 31 s each on one H100.", "r²SCAN single points of the bicrystal and the perfect crystal, in our DFT code, 3 runs (70 to 144 atoms): 58 to 160 s each on 16 vCPUs (AMD EPYC).", "search for the weakest cut, by annealing on broken bonds and then on the learned potential PET-MAD, 2 runs (70 to 140 atoms): 144 to 251 s each on 16 vCPUs (Intel Xeon).", "r²SCAN single point of the bicrystal, on the k-points of its wider cleaved cell, in our DFT code (70 atoms): 10 s on one H100.", "HSE06 relaxation of the bulk, in our DFT code (2 atoms): 25 s on 16 vCPUs (AMD EPYC).", "HSE06 single points of the bicrystal and the perfect crystal, in our DFT code (70 atoms): 42 s on one H200.", "HSE06 single point of the cleaved cell, in our DFT code (140 atoms): 67 s on one H100.", "HSE06 single point of the bicrystal, on the k-points of its wider cleaved cell, in our DFT code (70 atoms): 31 s on one H100.", "PBEsol relaxation of the bulk, in our DFT code (2 atoms): 5 s on 16 vCPUs (AMD EPYC).", "PBEsol single points of the bicrystal and the perfect crystal, in our DFT code (70 atoms): 69 s on 16 vCPUs (AMD EPYC).", "PBEsol single point of the cleaved cell, in our DFT code (140 atoms): 15 s on one H100.", "PBEsol single point of the bicrystal, on the k-points of its wider cleaved cell, in our DFT code (70 atoms): 10 s on one H100.", "search for the perfect crystal's weakest flat cut, on the learned potential PET-MAD (34 atoms): 25 s on 8 vCPUs (AMD EPYC).", "r²SCAN relaxation and single point of the cleaved cell, in our DFT code (34 atoms): 58 s on 8 vCPUs (AMD EPYC).", "r²SCAN and RPA single points of the bicrystal and the perfect crystal, in our DFT code (70 atoms): 62 s on one H200."]}